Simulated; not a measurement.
{"formula": "YSc3Al4", "space_group": "Pmma", "property": "orbital make-up of the electronic states", "method": {"name": "r²SCAN, with Löwdin's projections of the states", "program": "our DFT code", "known_error": "In our tests on 61 crystals, our DFT code and VASP agreed within 0.05 eV on a centre and 1 point on a share nine times in ten, but another choice of orbitals often changes a share by 10 to 60% of itself, and typically moves a centre by 0.1 eV, or by 0.3 for an early metal's d and 0.7 for a metal's p."}, "notes": ["Our DFT code projects the states on free atoms' orbitals, made orthogonal by Löwdin's method, and our own script averages over energy, so counts and shares are approximate.", "A shell's centre is the mean energy of the middle 80% of its filled states, over all its element's atoms, and its marks are the means around their 10% and 90% points. Its count includes its share of the bonds, so a formally empty shell has one too.", "Energies are from the Fermi level, and states are counted down to −17 eV. A shell may have gaps between its marks, so its centre is a mean and needn't be a level. Weight in a distant band can pull a mark far out, and the centre too.", "Densities of states are of both spins, and are converged to about 5%, except beside narrow peaks and in dips. Those at the Fermi level are averaged over about 0.1 eV, so beside a steep edge they take in its tail.", "The rest of the states lies in shells that aren't named, such as most elements' outer s, or in no orbital, as between the atoms. Most metals' empty p shells aren't projected on, so their neighbours' counts and shares take in part of that weight.", "The d shells of Y and Sc are wide enough to take in part of the neighbours' states, so their weight in the filled states and at the Fermi level can be too high."], "structure": {"cell": {"a": 9.815, "b": 6.426, "c": 5.149}, "sites": [["Y", "2a", 0, 0, 0], ["Sc", "2b", 0, 0.5, 0], ["Sc", "2e", 0.25, 0, 0.4022], ["Sc", "2f", 0.25, 0.5, 0.3731], ["Al", "4h", 0, 0.2669, 0.5], ["Al", "4k", 0.25, 0.2678, 0.8648]], "relaxed_in": "r²SCAN", "starting_structure": "a calculated one from the Alexandria database"}, "values": {"filled_shells": {"Y 4d": {"electrons_per_atom": 2.4, "centre_eV": -2.09, "lower_mark_eV": -5.1, "upper_mark_eV": -0.4}, "Sc 3d": {"electrons_per_atom": 1.9, "centre_eV": -1.71, "lower_mark_eV": -4.6, "upper_mark_eV": -0.3}, "Al 3p": {"electrons_per_atom": 2.4, "centre_eV": -2.54, "lower_mark_eV": -5.7, "upper_mark_eV": -0.9}}, "states_at_the_fermi_level_per_eV_per_atom": 0.55, "mean_states_per_eV_per_atom_in_ranges_from_the_fermi_level": {"−1.5 to 0 eV": 0.55, "−0.3 to 0 eV": 0.41, "0 to 0.3 eV": 0.67, "0 to 1.5 eV": 0.87}, "shares_at_the_fermi_level_percent": {"Sc 3d": 57, "Y 4d": 19, "Al 3p": 15, "the rest": 10}, "states_at_the_fermi_level_per_eV_per_atom_of_its_element": {"Y 4d": 0.81, "Sc 3d": 0.82, "Al 3p": 0.16}}, "ground_state": {"method": "r²SCAN", "program": "our DFT code", "energy_above_hull_meV_per_atom": 32, "magnetic_order": "none"}, "notes_on_the_results": {"notes": ["Within 1.5 eV of the Fermi level the density of states, per eV and atom and averaged over about 0.1 eV, is highest (1.09) at +0.50 eV. Within 1.5 eV of the Fermi level it is lowest (0.36) at −0.25 eV."]}, "run_times": {"this_property": ["Our DFT code, r²SCAN single point with density of states (16 atoms, 168 k-points, 910-point k-mesh for the density of states): 36 s on 16 vCPUs (AMD EPYC)."]}}